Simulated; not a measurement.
{"formula": "ScZrZn", "space_group": "Cmcm", "property": "optical response and colour of a metal", "method": {"name": "r²SCAN", "program": "dft", "known_error": "In our tests on 21 metals, its reflectance near 633 nm missed the measured one by 4 percentage points in the median, but by 19 to 28 in copper, TiN and AuAl₂, and in an earlier test by 38 in VN."}, "notes": ["The spectrum is that of independent particles, without local fields or spin–orbit coupling. The free electrons' damping isn't calculated, but taken as 0.1 eV. The transitions between bands are smeared by 0.1 eV, and their lifetimes, which would smooth peaks and dips, are left out.", "A reflectance is a flat surface's at normal incidence, and the colour is that of its mirror reflection in daylight. They and ε are means over polarisations. The film is free-standing and has that mean ε, and the sunlight is AM1.5G. The sphere is far smaller than the wavelength, and a value for a range is a mean over photon energy.", "The lowest plasmon is taken as the first energy at which ε₁ rises through zero with an ε₂ under 2, or under 5 if that zero is sharp. The strongest peak of energy loss can lie far higher. Over 8 eV ε₁ often grazes zero, so the plasmon can be many eV wide, and another zero could have counted. Its energy hasn't been tested against measurement."], "values": {"unscreened_plasma_energy_of_free_electrons_eV": 2.93, "least_unscreened_plasma_energy_over_polarisations_eV": 2.11, "polarisation_of_plasmon_and_onset": "along a", "lowest_plasmon_eV": 14.57, "interband_onset_eV": null, "reflectance_percent": {"450 nm": 52, "550 nm": 56, "633 nm": 61, "650 nm": 63}, "permittivity_at_633_nm": {"ε1": -6.4, "ε2": 16}, "interband_ε2": {"0.5 eV": 80, "0.75 eV": 77, "1 eV": 53, "1.25 eV": 34, "1.5 eV": 24, "2 eV": 16, "3 eV": 12, "5 eV": 6.7}, "plasmonic_quality_−ε1/ε2_at_633_nm": 0.39, "colour_CIELAB": {"L*": 80, "a*": 1, "b*": 4, "C*": 4}, "sunlight_absorbed_by_an_opaque_piece_percent": 37, "daylight_through_a_10_nm_film_percent": 27, "width_of_hyperbolic_range_eV": 0.0, "absorption_of_a_small_sphere_in_water_um2_per_um3": {"400 to 700 nm": 18, "700 to 1350 nm": 4.5}, "mean_interband_ε2_from_800_to_2500_nm": 52}, "structure": {"cell": {"a": 3.237, "b": 17.255, "c": 4.387}, "sites": [["Sc", "4c", 0, 0.1024, 0.25], ["Zr", "4c", 0, 0.289, 0.25], ["Zn", "4c", 0, 0.459, 0.25]], "relaxed_in": "r²SCAN", "starting_structure": "a calculated one from the Alexandria database"}, "ground_state": {"method": "r²SCAN", "program": "dft", "energy_above_hull_meV_per_atom": 70, "magnetic_order": "none"}, "notes_on_the_results": {"notes": ["The free electrons' plasma energy is 2.93 eV (4.0 along a, 2.1 along b and 2.4 along c). The plasmon is given for light polarised along a, where the crystal conducts best. With the transitions between bands, the lowest plasmon lies at 14.57 eV, where that polarisation's ε₁ rises through zero and ε₂, with the free electrons' part, is 0.44.", "For light polarised along a, the ε₂ of the transitions between bands is already over 1 at 0.3 eV, the lowest energy that is looked at, so no onset is given. A clear window, in which it stays under 1 just above the plasmon, is looked for only where the plasmon lies under 5 eV.", "At 633 nm, by axis, ε is −6.9 + 14i along a, −12 + 14i along b and −0.55 + 21i along c. Depending on the polarisation, it reflects 60% along a, 68% along b and 55% along c, a contrast of 14 points by the unrounded values.", "The absorption of a small sphere of it in water has no strong, clear peak between 0.5 and 5 eV, but rises to 72 μm² per μm³ by 5 eV. The sphere's plasmon needs ε₁ near −3.5 and a small ε₂.", "From 0.3 eV, the lowest energy that is looked at, to 0.93 eV, ε₁ is negative for one polarisation and positive for another, and that is the widest of several such stretches. But to count as hyperbolic it has to be larger in size than ε₂ in both, and no such range is 0.05 eV wide. Within that stretch it comes nearest at 0.52 eV, where ε is −46 + 83i along a, 45 + 90i along b and 5.0 + 77i along c."]}, "run_times": {"this_property": ["r²SCAN single point with independent-particle optics (6 atoms, 560 k-points, 280-point k-mesh for the optics, 92 bands, k·p interpolation between the k-points): 73 s on 4 vCPUs (Intel Xeon)."]}}